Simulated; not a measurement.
{"formula": "Ce2Co12P7", "space_group": "P-6", "property": "electric field gradients and quadrupole couplings", "method": {"name": "r²SCAN", "program": "dft", "known_error": "In our tests on 74 crystals, none a known magnet or with a U, 83 quadrupole couplings lay typically 10% from the measured ones, but small ones can be far off, and in four salts with nearly degenerate d orbitals Fe's Mössbauer splittings were mostly 1.6 to 3 times too large."}, "notes": ["The gradients are for atoms at rest. Vzz is the tensor's principal value of largest size. A coupling is the size of eQVzz/h, for the isotope's tabulated quadrupole moment Q (Stone, IAEA, INDC(NDS)-0833, 2021). A site's number counts its element's sites in the structure's order.", "Spin–orbit coupling is left out, which can move the gradients at and beside Ce. In our tests it moved some heavy elements' by next to nothing, and Bi's in Bi₂Se₃ by over half.", "The gradients are those of the magnetic state, whose order, uneven filling of the orbitals or slight distortion can give a site a gradient or an asymmetry that the structure's symmetry forbids. Where it makes a site's atoms differ, the largest is given. An NQR line leaves out the hyperfine field of that order, which would split it.", "The remaining notes are on the crystal's structure and ground state.", "r²SCAN leaves the 4f electron of trivalent Ce at the Fermi level, which can make an insulator a metal. A partly filled 4f shell has several states in r²SCAN, and a calculation can end in one that is up to 0.1 eV per atom above the lowest. r²SCAN puts the magnetic metals Cr, Fe and Co too low in energy beside many of their compounds, so one that has been made can seem unstable, most of all where that element is among its competing phases.", "r²SCAN can give a metal moments that are too large, or that the real one lacks, and can choose the wrong order."], "caution": "Some of these results are doubtful; see the notes after them.", "structure": {"cell": {"a": 8.971, "c": 3.64}, "sites": [["Ce", "1a", 0, 0, 0], ["Ce", "1d", "1/3", "2/3", 0.5], ["Co", "3j", 0.1017, 0.3947, 0], ["Co", "3j", 0.3962, 0.211, 0], ["Co", "3k", 0.0453, 0.7661, 0.5], ["Co", "3k", 0.539, 0.1003, 0.5], ["P", "1e", "2/3", "1/3", 0], ["P", "3j", 0.0688, 0.6297, 0], ["P", "3k", 0.2674, 0.0386, 0.5]], "relaxed_in": "r²SCAN", "starting_structure": "a calculated one from the Materials Project"}, "values": {"sites": {"Ce1": {"Vzz_1e21_V_per_m2": null}, "Ce2": {"Vzz_1e21_V_per_m2": null}, "Co1": {"Vzz_1e21_V_per_m2": -2.42, "asymmetry": 0.29, "Vzz_axis": "at right angles to c", "isotope": "59Co", "quadrupole_coupling_size_MHz": 24.6, "highest_NQR_line_MHz": 5.22}, "Co2": {"Vzz_1e21_V_per_m2": -2.66, "asymmetry": 0.05, "Vzz_axis": "at right angles to c", "isotope": "59Co", "quadrupole_coupling_size_MHz": 27.0, "highest_NQR_line_MHz": 5.78}, "Co3": {"Vzz_1e21_V_per_m2": -1.8, "asymmetry": 0.58, "Vzz_axis": "at right angles to c", "isotope": "59Co", "quadrupole_coupling_size_MHz": 18.2, "highest_NQR_line_MHz": 3.77}, "Co4": {"Vzz_1e21_V_per_m2": -2.26, "asymmetry": 0.46, "Vzz_axis": "at right angles to c", "isotope": "59Co", "quadrupole_coupling_size_MHz": 22.9, "highest_NQR_line_MHz": 4.8}, "P1": {"Vzz_1e21_V_per_m2": 5.97, "asymmetry": 0.0}, "P2": {"Vzz_1e21_V_per_m2": -2.05, "asymmetry": 0.24}, "P3": {"Vzz_1e21_V_per_m2": 1.0, "asymmetry": 0.3}}}, "ground_state": {"method": "r²SCAN", "program": "dft", "energy_above_hull_meV_per_atom": 2, "magnetic_order": "ferromagnetic"}, "notes_on_the_results": {"notes": ["In 10²¹ V/m², Vzz comes out as −0.9 (asymmetry 0.00) at Ce1 and −4.06 (asymmetry 0.00) at Ce2. That isn't given as a value, since the f shell may be partly filled, and this calculation can't be relied on for which of its orbitals are filled.", "By Löwdin's projections, Co1's d orbitals hold 7.97 electrons, and dxy + dx²−y² − (dxz + dyz)/2 − dz² is −0.04, with z along the axis of Vzz; Co2's d orbitals hold 8.02 electrons, and dxy + dx²−y² − (dxz + dyz)/2 − dz² is −0.03, with z along the axis of Vzz; Co4's d orbitals hold 7.88 electrons, and dxy + dx²−y² − (dxz + dyz)/2 − dz² is −0.10, with z along the axis of Vzz. These counts move charge from anions to cations, so they compare only between sites with like neighbours, and to about 0.03 electron. A positive imbalance makes Vzz more positive, but uneven p orbitals, which aren't counted, often outweigh it.", "At P1, P2 and P3, a coarser mesh of k-points may change the gradient by up to a quarter, or by 0.04 × 10²¹ V/m² where it is small."]}, "run_times": {"this_property": ["r²SCAN single point with electric field gradients, 2 runs (21 atoms, spin-polarised): 5.4 min (882 k-points) and 5.9 min (504 k-points) on 16 vCPUs (AMD EPYC).", "r²SCAN single point (21 atoms, 504 k-points, spin-polarised): 6.4 min on 16 vCPUs (AMD EPYC).", "Together these used 4.7 vCPU-hours."]}}